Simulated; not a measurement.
{"material": "amorphous Al₆₀P₂₈B₁₂ oxide", "family": "silicate glasses and oxynitrides", "design": {"base": "Al", "second": "P", "second_percent": 28, "third": "B", "third_percent": 12, "fourth": null, "fourth_percent": 0, "nitrogen": 0}, "nominal_atomic_percent": {"Al": 21.58, "B": 4.32, "O": 64.03, "P": 10.07}, "method": "One cell of this glass, which learned potentials quenched from the melt and DFT then relaxed. One cell's values scatter about the glass's. Springs kept the hot anions from pairing. So fast a quench leaves more disorder than a real glass has, and the composition may really crystallise or unmix. VASP then calculated the cells in r²SCAN+rVV10 at one k-point, without spin. A cell counts as relaxed if no force is over 0.15 eV/Å. A learned potential proposes how the ions follow a strain or a field, and directions in which it slides are pinned. That can leave one cell's modulus a fifth too high. The moduli are Voigt's averages, an upper bound. Neighbours are counted within 1.32 times the cation's usual distance to its three nearest anions, and their means are over the cations. The mean bond length averages each kind of bond's median. The formation energy is from the elements' crystals and molecules, whose runs had their own cutoff and k-meshes, with no correction. The electrons' responses are plain r²SCAN's. The spectrum is of independent electrons on a finer mesh, with the empty bands raised by HSE06's shift. Tauc's line is fitted where α is 30,000 to 200,000 per cm, and no gap is given where it ends well below the cells' lowest transitions. The index is at 633 nm, from ε∞ in a finite field, with that spectrum's dispersion.", "check_against_measurements": {"summary": "Against measurements on dense films and bulk glasses of oxides and oxynitrides, this method's mean error, and its root-mean-square error in a change, were: density 1% low and 5% (45 cases); Young's modulus 18% low and 21% (29 cases); index 1% high and 3% (34 cases); dielectric constant κ 3% low and 37% (76 cases); Tauc gap 13% low and 23% (31 cases, and 1 with no value). Over amorphous materials of all sorts, they were 1% high and 2% for 50 bond lengths, and 1% high and 13% for 53 coordination numbers. No formation energy or thermal conductivity was compared.", "properties": {"density": {"bar": "met", "least_change_taken_as_resolved": "12%"}, "Young's modulus": {"bar": "missed, with an error in a change of 21% (23% among films), against a bar of 11% and 64% for predicting no change", "least_change_taken_as_resolved": "26%"}, "refractive index": {"bar": "missed, with an error in a change of 4.1% among films, against a bar of 3.5% and 19% for predicting no change", "least_change_taken_as_resolved": "7%"}, "dielectric constant κ": {"bar": "missed, with an error in a change of 37% (45% among films), against a bar of 15% and 90% for predicting no change", "least_change_taken_as_resolved": "57%"}, "Tauc gap": {"bar": "missed, with an error in a change of 23%, against a bar of 9% and 39% for predicting no change", "least_change_taken_as_resolved": "26%"}, "mean bond length": {"bar": "missed, with an error in a change of 2.7% among films, against a bar of 2% and 22% for predicting no change", "least_change_taken_as_resolved": "4%"}, "mean coordination number": {"bar": "missed, with an error in a change of 13% (15% among films), against a bar of 10% and 69% for predicting no change", "least_change_taken_as_resolved": "17%"}}}, "atoms_in_the_cell": {"Al": 22, "B": 4, "O": 64, "P": 10}, "density_g_per_cm3": 2.659, "youngs_modulus_gpa": 101.549, "mean_coordination": 4.25, "mean_bond_length_angstrom": 1.699, "formation_energy_ev_per_atom": -2.911, "static_dielectric_constant": 5.468, "refractive_index": 1.556, "tauc_gap_ev": 6.837, "bulk_modulus_gpa": 69.639, "shear_modulus_gpa": 40.395, "electronic_dielectric_constant": 2.392, "hse06_gap_between_levels_at_gamma_ev": 6.178, "failures": [], "structure_from_the_learned_potential": {"cubic_cell_side_angstrom": 10.695, "positions_angstrom": {"Al": [[8.492, 2.074, 4.122], [5.563, 2.015, 2.818], [0.542, 0.907, 2.911], [2.813, 7.834, 10.548], [4.865, 3.351, 8.139], [1.067, 3.336, 7.261], [4.225, 1.949, 5.502], [8.751, 9.984, 3.98], [4.061, 2.934, 0.088], [2.869, 0.714, 7.395], [5.943, 7.758, 5.134], [9.79, 7.431, 3.593], [0.425, 1.583, 9.172], [9.471, 4.607, 5.288], [7.717, 8.921, 1.712], [9.91, 7.624, 6.227], [8.552, 3.064, 7.425], [5.085, 6.032, 6.889], [7.851, 4.741, 10.257], [7.255, 8.487, 7.934], [3.737, 3.978, 2.747], [3.464, 9.499, 5.028]], "B": [[8.815, 5.986, 8.016], [5.246, 6.098, 3.871], [6.849, 2.256, 9.583], [5.739, 10.08, 3.536]], "O": [[8.589, 3.105, 5.572], [4.388, 2.775, 3.961], [5.759, 4.494, 7.252], [3.264, 0.433, 5.608], [9.47, 3.945, 3.433], [2.599, 3.727, 1.114], [0.3, 4.555, 1.482], [0.801, 7.792, 3.618], [0.73, 2.097, 1.681], [9.294, 8.748, 5.087], [2.097, 4.188, 3.584], [6.337, 5.586, 10.489], [1.762, 1.925, 8.002], [6.237, 7.425, 6.81], [3.119, 8.476, 6.428], [4.477, 7.199, 0.088], [9.398, 6.198, 2.338], [1.869, 7.83, 1.407], [9.586, 0.911, 9.781], [3.642, 0.008, 8.804], [0.468, 3.952, 5.564], [7.099, 0.972, 9.928], [8.737, 7.312, 7.52], [6.732, 9.904, 6.839], [4.665, 6.366, 5.168], [3.263, 9.553, 0.257], [5.223, 9.279, 4.595], [2.275, 8.277, 8.838], [8.9, 4.925, 7.117], [9.718, 6.307, 5.016], [1.502, 10.119, 7.279], [6.718, 7.69, 1.086], [8.302, 9.692, 8.812], [6.457, 6.777, 3.792], [5.553, 2.692, 9.654], [0.772, 7.747, 6.934], [8.268, 10.078, 0.572], [5.04, 0.32, 2.93], [9.15, 8.754, 2.647], [3.44, 1.335, 0.205], [1.17, 1.909, 4.244], [2.282, 6.066, 10.084], [4.606, 5.453, 2.923], [8.161, 0.513, 5.263], [4.274, 2.025, 7.263], [5.87, 1.165, 5.458], [2.988, 8.841, 3.488], [9.582, 0.789, 3.408], [7.214, 2.237, 3.044], [3.593, 4.031, 9.299], [3.706, 6.109, 7.974], [10.204, 2.661, 7.861], [8.556, 4.198, 1.079], [6.403, 7.829, 9.327], [1.398, 0.291, 10.006], [1.58, 4.832, 8.004], [8.816, 5.801, 9.329], [0.769, 3.112, 10.167], [2.613, 3.134, 5.838], [7.046, 9.746, 3.2], [4.911, 3.121, 1.588], [7.784, 3.239, 9.24], [1.112, 10.038, 2.484], [7.427, 1.609, 7.381]], "P": [[1.918, 8.659, 7.421], [6.999, 0.61, 6.302], [9.537, 4.727, 2.103], [2.734, 5.332, 8.862], [1.697, 8.616, 2.694], [5.959, 7.089, 10.586], [1.617, 3.291, 4.688], [2.917, 0.094, 10.157], [1.114, 3.327, 0.911], [8.38, 0.031, 9.909]]}}, "structure_relaxed_by_dft": {"cubic_cell_side_angstrom": 10.716, "positions_angstrom": {"Al": [[8.512, 2.086, 4.132], [5.572, 2.017, 2.825], [0.539, 0.905, 2.929], [2.828, 7.861, 10.562], [4.882, 3.362, 8.155], [1.067, 3.342, 7.273], [4.235, 1.949, 5.518], [8.767, 10.008, 3.996], [4.072, 2.944, 0.087], [2.863, 0.722, 7.405], [5.956, 7.767, 5.13], [9.816, 7.437, 3.591], [0.415, 1.595, 9.186], [9.492, 4.619, 5.301], [7.737, 8.963, 1.718], [9.927, 7.643, 6.239], [8.57, 3.075, 7.443], [5.098, 6.05, 6.9], [7.857, 4.751, 10.281], [7.266, 8.497, 7.95], [3.737, 3.972, 2.751], [3.475, 9.511, 5.046]], "B": [[8.83, 6.001, 8.031], [5.254, 6.108, 3.852], [6.864, 2.259, 9.602], [5.747, 10.102, 3.546]], "O": [[8.611, 3.113, 5.584], [4.394, 2.77, 3.974], [5.776, 4.51, 7.271], [3.277, 0.427, 5.627], [9.49, 3.942, 3.436], [2.6, 3.728, 1.112], [0.299, 4.527, 1.497], [0.805, 7.797, 3.608], [0.76, 2.081, 1.692], [9.326, 8.778, 5.103], [2.103, 4.178, 3.594], [6.353, 5.61, 10.543], [1.753, 1.925, 8.011], [6.254, 7.442, 6.805], [3.12, 8.488, 6.443], [4.493, 7.236, 0.095], [9.439, 6.195, 2.345], [1.892, 7.87, 1.409], [9.599, 0.897, 9.765], [3.641, 0.015, 8.811], [0.468, 3.956, 5.57], [7.118, 0.975, 9.954], [8.749, 7.33, 7.53], [6.774, 9.929, 6.863], [4.692, 6.373, 5.171], [3.264, 9.589, 0.24], [5.231, 9.295, 4.607], [2.28, 8.292, 8.85], [8.926, 4.939, 7.128], [9.734, 6.324, 5.024], [1.506, 10.136, 7.29], [6.745, 7.753, 1.043], [8.281, 9.688, 8.879], [6.459, 6.812, 3.761], [5.561, 2.692, 9.67], [0.771, 7.772, 6.946], [8.31, 10.143, 0.606], [5.048, 0.325, 2.939], [9.159, 8.765, 2.663], [3.436, 1.349, 0.179], [1.169, 1.909, 4.255], [2.304, 6.085, 10.097], [4.598, 5.453, 2.921], [8.169, 0.521, 5.272], [4.269, 2.044, 7.279], [5.872, 1.154, 5.498], [2.991, 8.852, 3.51], [9.598, 0.794, 3.422], [7.219, 2.242, 3.071], [3.611, 4.046, 9.324], [3.717, 6.115, 7.984], [10.222, 2.68, 7.883], [8.582, 4.214, 1.076], [6.391, 7.798, 9.308], [1.398, 0.3, 10.013], [1.599, 4.827, 8.029], [8.818, 5.812, 9.346], [0.766, 3.105, 10.197], [2.609, 3.126, 5.85], [7.059, 9.771, 3.213], [4.912, 3.113, 1.596], [7.793, 3.251, 9.26], [1.122, 10.057, 2.517], [7.446, 1.619, 7.397]], "P": [[1.92, 8.674, 7.435], [7.019, 0.613, 6.322], [9.56, 4.725, 2.108], [2.75, 5.342, 8.879], [1.706, 8.633, 2.703], [5.971, 7.112, 10.6], [1.617, 3.289, 4.7], [2.915, 0.106, 10.164], [1.121, 3.311, 0.916], [8.393, 0.03, 9.944]]}}, "run_times": ["melt and quench on the learned potential PET-MAD-S 1.6 (with VASP's single points, to correct its pressure), 6 runs (100 atoms): 6,182 to 11,534 s each on 4 vCPUs (AMD EPYC).", "r²SCAN+rVV10 relaxation in VASP, 6 runs (100 atoms): 231 to 544 s each on 16 vCPUs (AMD EPYC, Intel Xeon).", "r²SCAN response to a field in VASP, 4 runs (100 atoms): 607 to 1,671 s each on 16 vCPUs (AMD EPYC, Intel Xeon).", "r²SCAN+rVV10 force constants in VASP, 4 runs (100 atoms): 357 to 734 s each on 16 vCPUs (AMD EPYC, Intel Xeon).", "r²SCAN+rVV10 elastic constants in VASP, 6 runs (100 atoms): 595 to 1,905 s each on 16 vCPUs (AMD EPYC, Intel Xeon).", "HSE06 levels in VASP, 4 runs (100 atoms): 99 to 149 s each on 16 vCPUs (AMD EPYC, Intel Xeon).", "r²SCAN optical spectrum in VASP, 4 runs (100 atoms): 393 to 550 s each on 16 vCPUs (AMD EPYC, Intel Xeon)."]}